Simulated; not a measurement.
{"formula": "C10H10N4O2", "space_group": "P-1", "property": "relaxed structure and formation energy", "method": {"name": "r²SCAN+rVV10", "program": "dft", "known_error": "On molecular and organic crystals with hydrogen in our tests, none with a Hubbard U, it put 14 formation energies 0.1 eV per atom below their measured enthalpies, and made volumes 5% too small, on average. Its competing phases and elements may have used any of our builds. Put on one zero, their energies agreed within 0.13 meV per atom in nine of ten, but about one magnetic run in fifty ended in another state."}, "notes": ["The hull is built from a list of measured and predicted phases of these elements, in the same method. Most of those were relaxed by a learned potential and then loosely by DFT, which in a few left the potential's cell as it was.", "The formation energy leaves out zero-point energy, which matters with so much hydrogen.", "The cohesive energy is relative to free atoms, and not to free molecules.", "An organic compound can lie far above the hull and still keep, since its bonds change only over high barriers.", "The groups are judged by their atoms' distances, and leave out bonds to metals.", "A label such as C1 counts that element's sites, in the structure's order.", "The formation energy is relative to graphite, H₂ molecules, O₂ molecules and N₂ molecules.", "Our list of phases has no other structure of this formula, so none was compared.", "In a crystal of molecules, the gap in r²SCAN+rVV10 was typically 35 to 45% narrower than by G₀W₀ in our tests."], "values": {"formation_energy_eV_per_atom": -0.11, "energy_above_hull_meV_per_atom": 278, "cohesive_energy_eV_per_atom": 4.93, "band_gap_eV": 2.48, "gap_is_direct": false, "least_direct_gap_eV": 2.52, "density_g_per_cm3": 1.52, "volume_Å3_per_atom": 9.15, "magnetic_order": "none", "covalent_groups_of_non_metals_per_formula_unit": {"C10H8N4O": 1, "H2O": 1}, "dimensions_of_bonding": 0, "is_polar": false, "nearest_neighbours_Å": {"H–O": 0.97, "C–H": 1.08, "C–N": 1.16}, "neighbours": {"C1": "1 N at 1.16 Å and 1 C at 1.43 Å (N–C–C 177°)", "C2, C4 and C9": "1 N at 1.30 to 1.38 Å and 2 C at 1.39 to 1.45 Å", "C3": "2 N at 1.33 and 1.37 Å and 1 C at 1.45 Å", "C5, C6, C8 and C10": "1 H at 1.08 to 1.09 Å and 2 C at 1.38 to 1.40 Å (C–C–C 116 to 122°)", "C7": "3 H at 1.09 Å and 1 N at 1.45 Å", "H1": "1 O at 1.02 Å, facing 1 O at 1.52 Å (O–H···O 162°)", "H2": "1 O at 0.97 Å, facing 1 N at 1.94 Å (O–H···N 170°)", "H3": "1 O at 1.00 Å, facing 1 N at 1.71 Å (O–H···N 174°)", "H4, H5, H6, H7, H8, H9 and H10": "1 C at 1.08 to 1.09 Å", "O1": "1 H at 1.02 Å and 1 N at 1.34 Å", "O2": "2 H at 0.97 and 1.00 Å (106° apart)", "N1": "1 C at 1.16 Å", "N2": "1 C at 1.30 Å and 1 O at 1.34 Å (C–N–O 112°)", "N3": "2 C at 1.33 and 1.37 Å (106° apart)", "N4": "3 C (1 at 1.37, 1 at 1.38 and 1 at 1.45 Å)"}, "lowest_mixture_of_other_formulas": [{"formula": "NH4CH2O2N", "space_group": "Ibam", "share_of_atoms": 0.423, "formation_energy_eV_per_atom": -0.731, "structure_is_from": "the Materials Project"}, {"formula": "C", "share_of_atoms": 0.327}, {"formula": "NH3", "space_group": "P2_13", "share_of_atoms": 0.154, "formation_energy_eV_per_atom": -0.365, "structure_is_from": "the Materials Project"}, {"formula": "C3H6N6", "space_group": "P2_1/c", "share_of_atoms": 0.096, "formation_energy_eV_per_atom": -0.23}], "energy_above_that_mixture_meV_per_atom": 278}, "structure": {"cell": {"a": 6.979, "b": 8.459, "c": 8.747, "alpha": 96.4, "beta": 108.3, "gamma": 99.73}, "sites": [["C", "2i", 0.0101, 0.185, 0.2991], ["C", "2i", 0.1142, 0.7799, 0.8526], ["C", "2i", 0.2282, 0.9175, 0.9815], ["C", "2i", 0.3392, 0.1664, 0.1059], ["C", "2i", 0.3808, 0.3357, 0.1519], ["C", "2i", 0.3838, 0.6958, 0.5869], ["C", "2i", 0.4228, 0.7692, 0.1963], ["C", "2i", 0.4231, 0.8639, 0.6303], ["C", "2i", 0.4358, 0.0693, 0.2145], ["C", "2i", 0.48, 0.5978, 0.6931], ["H", "2i", 0.0344, 0.4109, 0.7522], ["H", "2i", 0.0573, 0.1952, 0.6297], ["H", "2i", 0.0866, 0.1629, 0.8086], ["H", "2i", 0.2743, 0.6372, 0.4681], ["H", "2i", 0.2891, 0.687, 0.2035], ["H", "2i", 0.3056, 0.4106, 0.069], ["H", "2i", 0.3452, 0.9371, 0.5469], ["H", "2i", 0.4415, 0.4673, 0.651], ["H", "2i", 0.4902, 0.7054, 0.1181], ["H", "2i", 0.4633, 0.1889, 0.6817], ["O", "2i", 0.0077, 0.5236, 0.7345], ["O", "2i", 0.0232, 0.2284, 0.7263], ["N", "2i", 0.109, 0.1621, 0.4245], ["N", "2i", 0.1259, 0.6305, 0.8694], ["N", "2i", 0.2112, 0.0684, 0.9618], ["N", "2i", 0.3621, 0.9108, 0.1317]], "relaxed_in": "r²SCAN+rVV10", "before_relaxation": {"source": "a measured one from the Crystallography Open Database", "space_group": "P-1", "cell": {"a": 7.145, "b": 8.587, "c": 8.988, "alpha": 96.67, "beta": 109.37, "gamma": 99.79}, "sites": [["C", "2i", 0.0153, 0.1831, 0.2988], ["C", "2i", 0.1103, 0.7825, 0.8522], ["C", "2i", 0.2256, 0.9209, 0.9799], ["C", "2i", 0.3394, 0.1667, 0.1027], ["C", "2i", 0.3832, 0.3345, 0.1485], ["C", "2i", 0.3854, 0.6954, 0.5935], ["C", "2i", 0.4147, 0.7744, 0.1934], ["C", "2i", 0.4262, 0.8608, 0.6365], ["C", "2i", 0.4337, 0.072, 0.2098], ["C", "2i", 0.4787, 0.5989, 0.6984], ["H", "2i", 0.033, 0.426, 0.753], ["H", "2i", 0.063, 0.2, 0.637], ["H", "2i", 0.086, 0.174, 0.798], ["H", "2i", 0.293, 0.6464, 0.4917], ["H", "2i", 0.2957, 0.7031, 0.1935], ["H", "2i", 0.3221, 0.3985, 0.0788], ["H", "2i", 0.3634, 0.9241, 0.5667], ["H", "2i", 0.4473, 0.488, 0.6643], ["H", "2i", 0.4748, 0.7193, 0.1283], ["H", "2i", 0.489, 0.1915, 0.6988], ["O", "2i", 0.0005, 0.5295, 0.7334], ["O", "2i", 0.0345, 0.2371, 0.7253], ["N", "2i", 0.1109, 0.1584, 0.4198], ["N", "2i", 0.1223, 0.6374, 0.8688], ["N", "2i", 0.2104, 0.0688, 0.9595], ["N", "2i", 0.3577, 0.9146, 0.128]]}}, "measured": ["Measured at 150 K: a = 7.145 Å, b = 8.587 Å, c = 8.988 Å, α = 96.67°, β = 109.37° and γ = 99.79° (Ilkun et al., Dalton Transactions, 2008; COD 7004183). The relaxed volume is 5.6% smaller. In the measured cell, the relaxed fractional coordinates put every atom but H within 0.11 Å of its measured place, and every H within 0.24 Å. A measured place of H is often rough, above all where it was found with X-rays, which hardly see H and put it too near the atom that it is bonded to."], "notes_on_the_results": {"notes": ["DFT reaches this structure both by itself and after a learned potential has taken the relaxation's first steps. No distortion of lower symmetry was looked for, except any that an order of spins or orbitals brings, so the crystal may be unstable against one.", "Its volume ends 6% smaller than in the measured structure from which it began. The calculation leaves out thermal and zero-point expansion.", "The strongest bonds, judged by their lengths, form separate C₁₀H₈ON₄ and H₂O groups, and the shortest contact between those is H–O at 1.52 Å. Between atoms other than H it is O–O at 2.51 Å.", "No moments survive from a start with parallel spins.", "The band gap is indirect, from a point near k = (−0.48, 0.23, 0.35) to a point near k = (−0.13, 0.37, 0.26). The least direct gap lies at a point near k = (−0.4, 0.39, 0.34). Here k is in the reciprocal axes of the conventional cell."]}, "run_times": {"relaxation_and_ground_state": ["The learned potential PET-MAD, first guess at the structure, which DFT may not use (52 atoms): 44 s on 4 vCPUs (AMD EPYC).", "r²SCAN+rVV10 single point, 2 runs (52 atoms, spin-polarised): 8 s (18 k-points) and 19 s (24 k-points) on 16 vCPUs.", "r²SCAN+rVV10 relaxation, 5 runs (52 atoms): from 6 s (24 k-points, 2 steps) to 88 s (96 k-points, 2 steps) on 16 vCPUs, summing to 3.0 min.", "r²SCAN+rVV10 single point with band energies, 3 runs (52 atoms, 24 k-points): from 11 s (bands at 15 k-points) to 24 s (bands at 62 k-points) on 16 vCPUs (Intel Xeon), summing to 52 s.", "Together these used 71 vCPU-minutes."]}}